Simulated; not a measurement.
{"material": "amorphous Zr₄₃Ta₃₄Hf₂₃ oxide", "nominal_atomic_percent": {"Hf": 7.26, "O": 68.45, "Ta": 10.73, "Zr": 13.56}, "how_its_cells_were_made": "The learned potential PET-MAD-S 1.6 cooled 6 melts of about 100 atoms (starting temperature 4300 to 4500 K) at 96 to 99 K/ps, with its pressure corrected to DFT's, to 45% of their starting temperature, and then to 300 K in a few ps. VASP, in r²SCAN+rVV10 without spin, then relaxed each glass's atoms and volume at 0 K. Springs kept the hot anions from pairing. So fast a quench leaves more disorder than a real glass has, and the composition may really crystallise or unmix.", "cell": "Number 3 of 6. One cell's values scatter about the glass's.", "atoms_in_the_cell": {"Hf": 8, "O": 69, "Ta": 10, "Zr": 14}, "structure": {"method": "A learned potential's quench, last relaxed in r²SCAN+rVV10 by our DFT code.", "cubic_cell_side_angstrom": 10.708, "positions_angstrom": {"Hf": [[5.84, 7.01, 4.13], [3.51, 4.23, 9.36], [9.79, 2.69, 6.09], [2.24, 4.77, 1.85], [8.38, 8.22, 10.59], [7.77, 5.7, 7.78], [0.54, 3.18, 10.21], [10.4, 5.89, 5.85]], "O": [[1.31, 3.31, 6.17], [10.19, 4.95, 9.8], [8.41, 8.05, 1.88], [2.04, 7.93, 9.6], [10.51, 1.2, 4.77], [4.06, 4.84, 0.79], [4.48, 6.08, 9.27], [8.08, 9.28, 8.83], [5.78, 2.26, 6.97], [9.45, 9.77, 6.69], [9.27, 4.52, 6.89], [0.5, 9.75, 8.83], [1.92, 3.06, 8.6], [3.59, 4.64, 7.25], [5.52, 1.05, 4.46], [4.73, 6.26, 2.51], [7.37, 4.06, 9.1], [0.11, 1.48, 7.42], [6.54, 7.6, 7.99], [6.44, 10.41, 7.26], [2.84, 7.82, 6.74], [1.73, 10.46, 6.33], [3.02, 0.63, 8.36], [6.32, 8.43, 10.59], [4.41, 0.33, 1.93], [0.67, 3.65, 1.48], [7.63, 10.33, 4.95], [2.61, 0.01, 0.29], [8.85, 7.04, 6.71], [5.5, 8.1, 5.8], [7.92, 1.09, 9.78], [5.97, 8.63, 2.9], [7.92, 2.67, 4.96], [7.57, 0.2, 2.09], [0.13, 0.77, 1.67], [9.25, 5.49, 1.64], [2.28, 3.46, 3.44], [9.71, 9.29, 3.53], [10.27, 3.9, 4.51], [2.63, 2.68, 0.23], [3.34, 2.19, 5.67], [7.67, 7.8, 4.55], [0.56, 7.9, 4.97], [9.34, 10.01, 0.15], [1.2, 9.03, 1.96], [1.66, 5.53, 5.24], [10.43, 7.64, 0.14], [10.68, 1.25, 9.98], [9.2, 3.07, 0.07], [1.48, 6.39, 2.6], [3.74, 8.35, 1.07], [4.08, 6.05, 5.12], [9.56, 6.19, 4.02], [8.24, 6.43, 9.7], [1.9, 5.19, 10.33], [8.32, 1.62, 7.28], [3.39, 8.85, 3.83], [6.54, 5.67, 0.77], [4.82, 2.62, 1.72], [6.21, 5.47, 6.67], [4.87, 2.81, 9.71], [0.53, 6.48, 7.75], [7.29, 3.6, 1.62], [9.3, 2.47, 2.64], [4.6, 3.82, 3.94], [5.37, 0.38, 9.86], [4.38, 8.77, 8.53], [6.81, 5.21, 3.58], [2.25, 0.73, 3.25]], "Ta": [[2.02, 1.65, 7.09], [8.32, 4.77, 0.14], [6.03, 9.52, 8.94], [3.03, 9.64, 2.19], [3.06, 4.2, 5.46], [7.65, 9.4, 3.18], [6.85, 1.31, 5.73], [5.59, 4.42, 2.18], [0.74, 6.57, 9.56], [4.03, 1.38, 0.27]], "Zr": [[4.73, 6.77, 7.23], [4.93, 6.91, 0.42], [6.63, 2.22, 8.76], [2.5, 7.38, 4.84], [8.92, 1.25, 1.0], [8.66, 4.29, 3.31], [0.65, 9.99, 0.2], [10.68, 9.94, 5.23], [7.57, 8.64, 6.39], [0.58, 2.14, 3.1], [2.41, 9.35, 8.07], [9.45, 0.23, 8.56], [3.98, 1.83, 3.54], [10.32, 7.44, 2.65]]}}, "density": {"method": "The volume that VASP's r²SCAN+rVV10 gave after the learned potential's quench.", "known_error": "It was 4% from the measured density (root mean square) in 45 oxide glasses and dense films.", "g_per_cm3": 7.6}, "thermal_conductivity": {"method": "Calculated by the harmonic theory of Allen and Feldman, in r²SCAN+rVV10 without spin, by our plane-wave PAW DFT code. That relaxed the cell's atoms again at its volume, to 0.003 eV/Å, and found its force constants by perturbation theory, at 500 eV and Γ. They were interpolated to 4×4×4 wavevectors, with the long-ranged forces of the Born charges. A mode's diffusivity sums its couplings to the others by the heat flux, and we gave that sum's delta function a Gaussian's standard deviation of 1.1 meV, which is four spacings of the lower half of the modes. The modes have Bose–Einstein statistics, and the structure is frozen at every temperature. Anharmonicity, the long free paths of sound waves, any electrons' heat and a film's interfaces are left out.", "known_error": "It usually reads low, and it failed its check on films. For about 55 bulk oxide glasses at room temperature, it gave a median 0.8 of the measured value, and 0.65 to 1.1 for eight in ten. About a quarter of those were measured as diffusivities, which we multiplied by our own heat capacities. For 19 oxide and nitride films the median was 0.8 too, but that range was 0.5 to 1.6, and it predicted the changes between one laboratory's films no better than assuming none. In–Zn and In–Ga–Zn oxides read 0.45 to 0.75, and no oxide of Hf or Zr could be checked. Other temperatures are nearly unchecked, and the cold values can be much lower still, as Si₃N₄'s was at 100 K.", "cautions": ["Some of these results are doubtful; see the notes after them."], "at_300_k_w_per_m_k": 0.885, "along_x_y_and_z_at_300_k_w_per_m_k": [0.86, 0.923, 0.871], "by_temperature_w_per_m_k": {"100 K": 0.418, "150 K": 0.588, "200 K": 0.719, "250 K": 0.815, "300 K": 0.885, "400 K": 0.973, "500 K": 1.02, "600 K": 1.05}, "notes_on_the_results": {"cautions": ["In this cell, the Bragg reflections are near or over our limit for a glass, so there may be some crystalline order."]}}, "dielectric_response": {"method": "Perturbation theory in r²SCAN+rVV10 by our DFT code, on a shifted 2×2×2 mesh, with the ions' part from the harmonic modes at Γ. One soft mode can dominate that part in a cell.", "known_error": "These weren't themselves checked against measurements. In 356 oxide cells both constants were a median 2% above those of a method in VASP, whose static constant erred by about 25% against measured oxides. That one was 1.6 to 1.8 times too high for five of nine films with much La or Zr, and only 0.4 to 0.6 of the four highest measured constants, those of Nb₂O₅, SrTa₂O₆, LaLuO₃ and a bismuth borate.", "electronic_dielectric_constant": 4.74, "static_dielectric_constant": 22.9, "mean_born_charges_e": {"Hf": 5.1, "O": -2.55, "Ta": 6.16, "Zr": 5.25}}, "run_times": ["r²SCAN+rVV10 relaxation, perturbation theory with a field and Allen–Feldman sums in our DFT code (101 atoms): 768 s on 16 vCPUs (AMD EPYC)."]}